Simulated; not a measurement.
{"fragment": "SiH3", "formula": "SiH3", "covered_by": "F*, 8 in the cell, or 5.1 a nm²", "face": "IrSi(011)", "about": "Part of a network of reactions for the thermal atomic layer deposition of IrSi on itself. The slab was cut from the crystal at rev-vdW-DF2's lattice (a = 5.556, b = 3.295, c = 6.265 Å), and is 7.4 Å thick, with its lowest 50% of atoms held and Si outermost. In rev-vdW-DF2 it had the lowest surface energy, by only 1 to 3%, of 38 endings of 9 low-index faces that aren't polar, each in its smallest cell, at chemical potentials midway between those of the film's equilibria with its two neighbouring solids. In rev-vdW-DF2's tests of this slab with Cl, CO and an adatom, a finer k-mesh than the energies' moved an energy of adsorption by up to 0.03 eV (1.6%), and more held layers by 0.07 eV (4.1%), where the percentages are of those energies' mean size.", "method": "Plane-wave PAW DFT in our DFT code. rev-vdW-DF2 made the structures and vibrations, from starts that learned potentials proposed, and r²SCAN+rVV10, optB88-vdW and RPBE are single points on those structures. optB88-vdW is close kin to rev-vdW-DF2, so their agreement shows little. RPBE has no dispersion, so it binds large fragments too weakly, to the slab and to each other. A star marks what is adsorbed. Energies are electronic, with no zero-point energy unless they say so. PET-MAD ran with D3 dispersion. The slab is Ir48Si48, with its lowest 48 atoms held, in a cell of 1.57 nm² by 22.5 Å, with a dipole correction. Its k-mesh is 2×2 shifted for structures and 2×2 shifted for energies, which are extrapolated from a Gaussian smearing of 0.2 eV. Each energy had a search for lower electronic states. rev-vdW-DF2's also tested for a magnet, and the other methods have spin only where it found one. In a bond or a structure the slab's atoms are marked (s) and the layer's (l), and z is from the slab's highest atom under the layer alone. Atoms count as bonded within 1.22 times the sum of their covalent radii plus 0.1 Å, and hollows of different stacking aren't told apart. Wavenumbers are with the slab held still, so by the reduced mass the stretch of a bond to one of its atoms is too low, by up to about half where that atom is much the lighter. The layer is held still too, so the stretch of a heavy atom's bond to one of its light atoms can be several times too low. The layer's copies are spectators, and whatever the equation names is added to them. Every structure has that same count, which stay whole on the slab but are arranged anew, and its energy is taken against the layer alone, as its own search arranged it, which needn't be the lowest way. What is added can squeeze the spectators into the rest of a small cell, which can cost more than on a wide face at this coverage. Only a metal atom that is added, bare or in a complex, may bond to spectators, and not if one of its ligands is their like. Any other bond to one counts as another species, and so as another step. Whether such a layer would form, or last at a process's temperature, isn't tested here.", "the_layer_alone_in_rev-vdW-DF2": {"copies_by_their_bonds": {"F to 1 Si": 8}}, "known_errors": ["Against 9 binding energies of H, O and small molecules on Ru, Rh and Ir, derived from measurements, the mean absolute error was 0.33 eV (29% of the mean size) in rev-vdW-DF2, 0.49 (43%) in r²SCAN+rVV10, 0.33 (29%) in optB88-vdW and 0.29 (25%) in RPBE. In rev-vdW-DF2, all of them were too strong. RPBE's error is mostly that of NH₃ and two alkanes, which it binds too weakly or not at all. In rev-vdW-DF2, 7 differences between them of over 0.2 eV (0.61 on average) were 25% off, and 100% had the right sign. So rev-vdW-DF2 missed our pass mark (0.2 eV and 25%, with differences under 50% off and 85% right in sign). Trends between faces are barely tested. No measured case had a halogen, a precursor or a large ligand, or was on Mo or a compound.", "That check is of clean faces. Among spectators only two values were checked, water's binding among O on Ru and CO's barrier to burning among O on Rh (with 0.44 of a layer, against the measured 0.5), and the mean absolute error was 0.18 eV (20% of the mean size) in rev-vdW-DF2, 0.33 (37%) in r²SCAN+rVV10, 0.18 (21%) in optB88-vdW and 0.27 (30%) in RPBE. These are too few for a pass.", "A lower arrangement may exist. A fragment that is no step's reactant has seldom had such a start.", "Of 161 random states and tops on covered faces, a search twice as long from another seed found one lower by over 0.1 eV for 29 (18%), by 1.12 eV at most, and only a higher one for 25. It found one for 1 of the 2 that had none.", "In 14 random cases with no spin in the narrower cells, VASP's r²SCAN+rVV10 gave the saddles' heights over their two ends within 0.008 eV of this program's on average (1.0% of their mean size), and 0.04 eV at worst."], "search": "The learned potential PET-MAD relaxed 64 starts, and then 32 changes to the lowest. Some were set aside, as it bonded to a spectator (7 starts); it broke up (4 starts); one of the slab's atoms left its site (1 start); a spectator rose out of contact with the slab (1 start). Another learned potential relaxed the lowest again. DFT relaxed 2 of the proposed structures.", "reaction": "SiH4(g) → SiH3* + 0.5 H2(g)", "its_energy_eV": {"covered": {"rev-vdW-DF2": -1.6, "r²SCAN+rVV10": -1.84, "optB88-vdW": -1.48, "RPBE": -0.93, "range": "0.91 eV, 62% of their mean size (0.36 eV without RPBE)", "signs": "agree"}}, "in_rev-vdW-DF2": {"bonded": "Si to 2 Ir; H to 1 Ir", "bonds_to_the_slab_Å": {"Si1–Ir(s)": [2.37, 2.48], "H2–Ir(s)": [1.69]}, "own_bonds_Å": {"Si1–H2": 1.85, "Si1–H3": 1.49, "Si1–H4": 1.49}, "bader_charge_e": 0.71, "bader_charges_e": {"Si1": 2.17, "H2": -0.24, "H3": -0.6, "H4": -0.62}, "work_function_eV": {"the_layer_alone": 6.68, "with_it": 6.46}, "wavenumbers_cm-1": "132 225 332 399 495 546 687 836 950 1778 2159 2194", "to_the_nearest_spectators_Å": ["H2–F(l) 2.63", "Si1–F(l) 3.21", "Si1–F(l) 3.35"], "structure_Å": "Si1 0.00 0.00 1.17; H2 0.67 -1.72 1.05; H3 -0.81 -0.55 2.29; H4 0.96 1.00 1.72; Ir(s) -0.99 0.51 -0.92; Ir(s) 1.11 -1.40 -0.55; F(l) 2.10 -3.85 1.64; F(l) -3.10 -0.69 1.61; F(l) 3.30 -0.16 1.67"}, "notes": ["So that value says nothing of the layer's effect, and isn't given."], "run_times": ["a search for a fragment's layers with the learned potential PET-MAD (120 atoms): 2,787 s on 16 vCPUs (AMD EPYC).", "anneals by molecular dynamics, and relaxations with a learned potential, and not DFT (104 atoms): 129 s on one shared H100.", "relaxations with a learned potential, and not DFT, 2 runs (104 to 108 atoms): 1 to 2 s each on one shared H100.", "rev-vdW-DF2 relaxation of a slab in our DFT code, 4 runs (104 to 108 atoms): 108 to 181 s each on 16 vCPUs (AMD EPYC, Intel Xeon).", "rev-vdW-DF2 single point on a slab in our DFT code, with a search for lower electronic states, 3 runs (104 to 108 atoms): 74 to 413 s each on 16 vCPUs (AMD EPYC, Intel Xeon).", "a search for a fragment's poses with the learned potential PET-MAD (100 atoms): 189 s on 16 vCPUs (AMD EPYC).", "a search for a fragment's poses among spectators with the learned potential PET-MAD (108 atoms): 279 s on 16 vCPUs (AMD EPYC).", "r²SCAN+rVV10 single point on a slab in our DFT code, with a search for lower electronic states, 2 runs (104 to 108 atoms): 170 to 186 s each on 16 vCPUs (AMD EPYC).", "optB88-vdW single point on a slab in our DFT code, with a search for lower electronic states, 2 runs (104 to 108 atoms): 47 to 54 s each on 16 vCPUs (AMD EPYC).", "RPBE single point on a slab in our DFT code, with a search for lower electronic states, 2 runs (104 to 108 atoms): 26 to 49 s each on 16 vCPUs (AMD EPYC).", "rev-vdW-DF2 force constants of an adsorbate by finite differences in our DFT code (108 atoms): 387 s on 16 vCPUs (AMD EPYC)."]}